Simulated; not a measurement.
{"formula": "BaBiO(BO3)", "space_group": "C2/m", "property": "refractive index and optical absorption", "method": {"name": "r²SCAN by independent particles, moved to HSE06's gap, without excitons, local fields, phonons or spin–orbit coupling", "program": "dft", "known_error": "In our tests on 54 crystals with direct gaps over 1.2 eV, it missed the refractive index measured below the gap by 3% on average, while Abbe numbers were about a quarter too high, and absorption near the edge was often only half the measured."}, "notes": ["Local fields, which are strong in a molecule or a molecular ion, would lower the index most along its bonds, and can halve the birefringence. If p, d or f levels of Bi form a band edge, spin–orbit coupling mixes them, which can brighten a weak or forbidden transition, though not one that parity forbids, and can shrink the spread between polarisations.", "Coordinates of k are in the reciprocal axes of the conventional cell.", "The remaining notes are on the crystal's structure and ground state.", "With spin–orbit coupling a gap in r²SCAN is usually too narrow, so it needn't be nearer the real one than the gap without."], "caution": "Some of these results are doubtful; see the notes after them.", "structure": {"cell": {"a": 13.175, "b": 5.163, "c": 6.571, "beta": 101.15}, "sites": [["Ba", "4i", 0.1755, 0, 0.2105], ["Bi", "4i", 0.4503, 0, 0.2396], ["B", "4i", 0.11, 0, 0.669], ["O", "4i", 0.0432, 0, 0.8062], ["O", "4i", 0.3431, 0, 0.9738], ["O", "8j", 0.1418, 0.2318, 0.5991]], "relaxed_in": "r²SCAN", "starting_structure": "a calculated one from the Open Quantum Materials Database"}, "values": {"refractive_index_at_long_wavelengths": 1.96, "electronic_permittivity": 3.84, "refractive_index_at_589_nm": 2.01, "refractive_index_at_589_nm_by_polarisation": {"nearly perpendicular to the bc plane": 1.95, "at 5° from c": 2.02, "along b": 2.05}, "birefringence_at_long_wavelengths": 0.096, "birefringence_at_589_nm": 0.108, "abbe_number": 28, "onset_of_direct_absorption_at_1_per_μm_eV": 4.7, "onset_above_band_gap_eV": 0.56, "onset_of_direct_absorption_at_10_per_μm_eV": 5.06, "direct_absorption_at_589_nm_per_μm": 0, "efficiency_of_an_ideal_solar_cell_0.5_μm_thick_by_direct_absorption_percent": 0.0}, "ground_state": {"method": "r²SCAN", "program": "dft", "energy_above_hull_meV_per_atom": 16, "magnetic_order": "none"}, "notes_on_the_results": {"notes": ["Every transition is moved up by 0.85 eV, which makes the least direct gap 4.62 eV, as in HSE06. The band gap in HSE06 is 4.14 eV, and without phonons nothing is absorbed between the two.", "The transition across r²SCAN's least direct gap, at the zone-boundary point k = (1, 0, 0), is forbidden or nearly so: its Kane energy 2|p|²/m is under 0.01 eV. The first transition at that point whose mean Kane energy is 1 eV or more lies 0.40 eV higher.", "Some polarisation reaches 1 per μm at 4.67 eV, and at 4.96 eV all of them do, a spread of 0.29 eV. The first polarisation lies nearly perpendicular to the ab plane and the last at 5° from a, 87° apart.", "Up to 12 eV, the mean ε₂, smoothed by 0.1 eV, has peaks of 5.3 at 6.6 eV, 3.8 at 8.5 eV and 3.8 at 10.1 eV.", "Spin–orbit coupling, which is left out, narrows the least direct gap by 0.14 eV, and may move the onsets by as much.", "The onsets share the error of HSE06's gap. In our tests on crystals other than halides to which it gave 4 to 6 eV, HSE06 missed 14 measured band gaps by 0.4 eV on average, nearly always too narrow, and 28 edges of absorption by as much, either way.", "The remaining notes are on the crystal's structure and ground state.", "The crystal lies 16 meV per atom above another structure of this formula, one from the Materials Project in space group Pnma.", "Without spin–orbit coupling, a wide gap in r²SCAN of an oxide of Bi is typically within about 10% of the measured edge of absorption."]}, "run_times": {"this_property": ["HSE06 single point with band energies (14 atoms, 30 k-points, bands at 4 k-points): 13 s on 16 vCPUs (AMD EPYC).", "r²SCAN single point with independent-particle optics (14 atoms, 100 k-points, 108 bands, k·p interpolation between the k-points): 60 s on 4 vCPUs (AMD EPYC).", "r²SCAN single point with independent-particle optics (14 atoms, 100 k-points, 1 k-point for the optics, 36 empty bands): 21 s on 4 vCPUs (AMD EPYC).", "Together these used 8.9 vCPU-minutes."]}}